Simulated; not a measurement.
{"material": "Cd(0001) on Co-ended CoSi(111) (FeSi structure)", "family": "metal films on silicides and a germanide", "design": {"metal": "Cd(0001)", "substrate": "CoSi(111):Co"}, "interface": "Cd(0001) on Co-ended CoSi(111) (FeSi structure)", "metal_structure": "hcp", "model": "A clean film on a clean face, at 0 K. It is strained to a common cell with at least six of its atoms to a layer, and never to a smaller one or a multiple of that, even where the two lattices match, so it usually meets the face at many different sites. The work of adhesion is the work to part them, or twice the metal's surface energy if that is less. The contact angle follows from it by the Young–Dupré equation.", "method": "r²SCAN+rVV10 with PAW at 450 eV, in the DFT code. The learned potential PET-MAD searched for the face's reconstruction and the film's placing, and DFT relaxed the lowest that it found, with the ceramic's lower half held and the film's outer layers rigid. There is no dipole correction. Each material's crystal and surface energy, and an insulator's band edges, were calculated once beforehand, and aren't among this design's timed runs.", "check_against_measurements": {"summary": "No measurement of wetting was found for these crystals, so the values are unchecked. On insulating oxides and halides, the same method's changes were 0.73 J/m² off, against 0.84 for predicting none.", "properties": {}}, "warnings": ["This face's ending names its highest atoms, or an ionic crystal's highest cation, which needn't make up its whole outer plane."], "work_of_adhesion_J_per_m2": 0.92, "work_to_part_J_per_m2": 1.68, "work_to_part_before_sides_relax_J_per_m2": 2.22, "work_to_part_by_PET_MAD_J_per_m2": 1.3, "given_back_as_sides_relax_J_per_m2": {"film": 0.43, "ceramic": 0.11}, "contact_angle_degrees": 0, "metal_surface_energy_J_per_m2": 0.46, "ceramic_surface_energy_mean_of_both_faces_J_per_m2": 2.83, "first_layer_above_highest_ceramic_atom_angstrom": 1.75, "first_layer_to_nearest_ceramic_atom": {"Cd–Co": {"least_angstrom": 2.62, "mean_angstrom": 2.8, "film_atoms": 13, "film_atoms_near_the_least": 12, "near_means_within_angstrom": 0.35}, "Cd–Si": {"least_angstrom": 2.62, "mean_angstrom": 2.94, "film_atoms": 13, "film_atoms_near_the_least": 10, "near_means_within_angstrom": 0.35}}, "in_the_top_angstrom_of_a_cell_of_the_bare_face": "1 Co and 3 Si", "area_angstrom2": 99.5, "film_principal_strains": [0.0013, 0.0013], "angle_as_laid_between_film_shortest_in_plane_bond_and_face_shortest_repeat_degrees": 16.1, "k_mesh": [3, 3, 1], "crystals": ["CoSi is indexed in P213, with a = 4.376 Å, as DFT relaxed it. It started from the Crystallography Open Database's entry 1010036, which PET-MAD relaxed first."], "structure_relaxed_by_PET_MAD": {"cell_angstrom": [[-9.282, -5.359, 0.0], [0.0, -10.718, 0.0], [0.0, 0.0, 31.164]], "elements": ["Co", "Co", "Co", "Si", "Si", "Si", "Si", "Si", "Si", "Si", "Si", "Si", "Co", "Co", "Co", "Co", "Co", "Co", "Co", "Co", "Co", "Si", "Si", "Si", "Co", "Co", "Co", "Si", "Si", "Si", "Si", "Si", "Si", "Si", "Si", "Si", "Co", "Co", "Co", "Co", "Co", "Co", "Co", "Co", "Co", "Si", "Si", "Si", "Co", "Co", "Co", "Si", "Si", "Si", "Si", "Si", "Si", "Si", "Si", "Si", "Co", "Co", "Co", "Co", "Co", "Co", "Co", "Co", "Co", "Si", "Si", "Si", "Co", "Co", "Co", "Si", "Si", "Si", "Si", "Si", "Si", "Si", "Si", "Si", "Co", "Co", "Co", "Co", "Co", "Co", "Co", "Co", "Co", "Si", "Si", "Si", "Cd", "Cd", "Cd", "Cd", "Cd", "Cd", "Cd", "Cd", "Cd", "Cd", "Cd", "Cd", "Cd", "Cd", "Cd", "Cd", "Cd", "Cd", "Cd", "Cd", "Cd", "Cd", "Cd", "Cd", "Cd", "Cd", "Cd", "Cd", "Cd", "Cd", "Cd", "Cd", "Cd", "Cd", "Cd", "Cd", "Cd", "Cd", "Cd", "Cd", "Cd", "Cd", "Cd", "Cd", "Cd", "Cd", "Cd", "Cd", "Cd", "Cd", "Cd", "Cd"], "positions_angstrom": [[-0.008, -3.621, 15.282], [-6.171, -14.254, 15.301], [-3.055, -8.93, 15.295], [-2.545, -11.016, 14.55], [-8.672, -11.022, 14.572], [-5.545, -5.594, 14.58], [-2.078, -3.02, 14.613], [-8.275, -13.793, 14.613], [-5.166, -8.451, 14.588], [-4.669, -12.737, 14.582], [-1.581, -7.378, 14.582], [-7.821, -7.41, 14.612], [-0.681, -1.403, 13.871], [-6.862, -12.144, 13.811], [-3.766, -6.77, 13.871], [-7.06, -9.432, 13.852], [-3.954, -4.054, 13.84], [-0.867, -9.423, 13.828], [-1.519, -5.252, 13.805], [-7.71, -5.261, 13.882], [-4.625, -10.598, 13.81], [-0.0, -3.576, 13.036], [-6.185, -14.288, 13.044], [-3.086, -8.926, 13.037], [-3.09, -12.507, 12.754], [0.008, -7.154, 12.761], [-6.181, -7.146, 12.793], [-2.502, -3.913, 12.091], [-8.688, -14.638, 12.105], [-5.604, -9.267, 12.093], [-5.223, -11.952, 12.08], [-2.129, -6.593, 12.091], [-8.316, -6.587, 12.119], [-1.534, -10.938, 12.1], [-7.73, -10.939, 12.091], [-4.631, -5.582, 12.107], [-0.646, -4.987, 11.303], [-6.836, -4.988, 11.325], [-3.742, -10.342, 11.306], [-0.888, -2.301, 11.313], [-7.083, -13.027, 11.307], [-3.988, -7.66, 11.316], [-7.732, -8.79, 11.317], [-4.637, -3.438, 11.312], [-1.542, -8.793, 11.313], [-3.09, -1.786, 10.474], [0.002, -7.147, 10.476], [-6.186, -7.143, 10.488], [-6.188, -10.718, 10.261], [-3.094, -5.359, 10.261], [0.0, 0.0, 10.261], [-8.698, -7.464, 9.543], [-5.604, -12.823, 9.543], [-2.51, -7.464, 9.543], [-8.303, -10.171, 9.544], [-5.209, -4.812, 9.544], [-2.115, -10.171, 9.544], [-1.563, -3.802, 9.543], [-7.751, -14.52, 9.543], [-4.657, -9.161, 9.543], [-3.764, -3.172, 8.772], [-0.67, -8.531, 8.772], [-6.858, -8.531, 8.772], [-3.959, -11.231, 8.772], [-0.865, -5.872, 8.772], [-7.053, -5.872, 8.772], [-1.558, -1.675, 8.772], [-7.746, -12.393, 8.772], [-4.652, -7.034, 8.772], [-6.188, -10.718, 8.02], [-3.094, -5.359, 8.02], [-9.282, -5.359, 8.02], [-9.282, -8.932, 7.8], [-6.188, -3.573, 7.8], [-3.094, -8.932, 7.8], [-2.543, -11.051, 6.868], [-8.731, -11.051, 6.868], [-5.637, -5.692, 6.868], [-2.11, -2.99, 6.869], [-8.298, -13.708, 6.869], [-5.204, -8.349, 6.869], [-4.628, -12.755, 6.868], [-1.534, -7.396, 6.868], [-7.722, -7.396, 6.868], [-0.607, -1.396, 6.369], [-6.795, -12.114, 6.369], [-3.701, -6.755, 6.369], [-7.093, -9.494, 6.369], [-3.999, -4.135, 6.369], [-0.905, -9.494, 6.369], [-1.581, -5.187, 6.368], [-7.769, -5.187, 6.368], [-4.675, -10.546, 6.368], [-9.282, -8.932, 5.5], [-6.188, -3.573, 5.5], [-3.093, -8.932, 5.5], [-7.418, -5.624, 16.722], [-10.217, -7.876, 17.493], [-9.234, -10.763, 17.366], [-7.644, -13.254, 17.362], [-12.068, -10.502, 16.162], [-11.014, -13.098, 17.421], [-10.127, -15.723, 16.425], [-13.96, -12.565, 17.032], [-13.134, -15.28, 17.645], [-13.064, -18.079, 17.255], [-16.576, -13.881, 17.291], [-15.45, -16.279, 16.123], [-14.403, -9.74, 17.762], [-8.971, -15.548, 19.154], [-11.078, -6.74, 20.059], [-10.367, -9.754, 20.129], [-9.592, -12.632, 20.009], [-13.145, -8.866, 20.21], [-12.558, -11.712, 19.736], [-11.7, -14.618, 20.262], [-15.477, -10.996, 20.245], [-14.652, -13.829, 19.968], [-13.97, -16.761, 20.035], [-8.269, -7.637, 20.149], [-7.46, -10.55, 19.883], [-16.084, -18.854, 20.206], [-7.727, -6.024, 22.879], [-9.869, -8.085, 22.879], [-9.155, -10.971, 22.879], [-8.441, -13.857, 22.879], [-12.011, -10.147, 22.879], [-11.297, -13.032, 22.879], [-10.583, -15.918, 22.879], [-14.153, -12.208, 22.879], [-13.439, -15.093, 22.879], [-12.725, -17.979, 22.879], [-16.295, -14.269, 22.879], [-15.581, -17.155, 22.879], [-14.867, -9.322, 22.879], [-8.917, -15.506, 25.664], [-11.059, -6.849, 25.664], [-10.345, -9.734, 25.664], [-9.631, -12.62, 25.664], [-13.201, -8.91, 25.664], [-12.487, -11.796, 25.664], [-11.773, -14.681, 25.664], [-15.343, -10.971, 25.664], [-14.629, -13.857, 25.664], [-13.915, -16.742, 25.664], [-8.203, -7.673, 25.664], [-7.489, -10.559, 25.664], [-16.057, -18.804, 25.664]]}, "structure_relaxed_by_DFT": {"cell_angstrom": [[-9.282, -5.359, 0.0], [0.0, -10.718, 0.0], [0.0, 0.0, 31.164]], "elements": ["Co", "Co", "Co", "Si", "Si", "Si", "Si", "Si", "Si", "Si", "Si", "Si", "Co", "Co", "Co", "Co", "Co", "Co", "Co", "Co", "Co", "Si", "Si", "Si", "Co", "Co", "Co", "Si", "Si", "Si", "Si", "Si", "Si", "Si", "Si", "Si", "Co", "Co", "Co", "Co", "Co", "Co", "Co", "Co", "Co", "Si", "Si", "Si", "Co", "Co", "Co", "Si", "Si", "Si", "Si", "Si", "Si", "Si", "Si", "Si", "Co", "Co", "Co", "Co", "Co", "Co", "Co", "Co", "Co", "Si", "Si", "Si", "Co", "Co", "Co", "Si", "Si", "Si", "Si", "Si", "Si", "Si", "Si", "Si", "Co", "Co", "Co", "Co", "Co", "Co", "Co", "Co", "Co", "Si", "Si", "Si", "Cd", "Cd", "Cd", "Cd", "Cd", "Cd", "Cd", "Cd", "Cd", "Cd", "Cd", "Cd", "Cd", "Cd", "Cd", "Cd", "Cd", "Cd", "Cd", "Cd", "Cd", "Cd", "Cd", "Cd", "Cd", "Cd", "Cd", "Cd", "Cd", "Cd", "Cd", "Cd", "Cd", "Cd", "Cd", "Cd", "Cd", "Cd", "Cd", "Cd", "Cd", "Cd", "Cd", "Cd", "Cd", "Cd", "Cd", "Cd", "Cd", "Cd", "Cd", "Cd"], "positions_angstrom": [[-0.013, -3.628, 15.286], [-6.185, -14.252, 15.317], [-3.054, -8.931, 15.289], [-2.559, -11.005, 14.524], [-8.681, -11.001, 14.54], [-5.555, -5.578, 14.556], [-2.07, -3.03, 14.596], [-8.264, -13.813, 14.575], [-5.16, -8.46, 14.578], [-4.68, -12.75, 14.576], [-1.611, -7.391, 14.551], [-7.843, -7.415, 14.598], [-0.691, -1.404, 13.867], [-6.87, -12.153, 13.817], [-3.778, -6.774, 13.868], [-7.067, -9.428, 13.863], [-3.965, -4.053, 13.838], [-0.881, -9.423, 13.817], [-1.528, -5.248, 13.82], [-7.707, -5.26, 13.875], [-4.636, -10.598, 13.819], [-0.006, -3.575, 13.029], [-6.186, -14.287, 13.037], [-3.095, -8.931, 13.023], [-3.097, -12.507, 12.748], [0.001, -7.154, 12.758], [-6.186, -7.148, 12.787], [-2.509, -3.914, 12.081], [-8.697, -14.642, 12.088], [-5.614, -9.271, 12.084], [-5.23, -11.948, 12.074], [-2.136, -6.586, 12.081], [-8.319, -6.584, 12.105], [-1.535, -10.941, 12.083], [-7.728, -10.94, 12.081], [-4.632, -5.585, 12.089], [-0.646, -4.989, 11.305], [-6.833, -4.99, 11.322], [-3.743, -10.346, 11.304], [-0.896, -2.304, 11.313], [-7.091, -13.028, 11.306], [-3.998, -7.665, 11.314], [-7.735, -8.785, 11.318], [-4.639, -3.431, 11.312], [-1.546, -8.785, 11.307], [-3.092, -1.787, 10.477], [-0.0, -7.147, 10.481], [-6.19, -7.145, 10.492], [-6.188, -10.718, 10.261], [-3.094, -5.359, 10.261], [0.0, 0.0, 10.261], [-8.698, -7.464, 9.543], [-5.604, -12.823, 9.543], [-2.51, -7.464, 9.543], [-8.303, -10.171, 9.544], [-5.209, -4.812, 9.544], [-2.115, -10.171, 9.544], [-1.563, -3.802, 9.543], [-7.751, -14.52, 9.543], [-4.657, -9.161, 9.543], [-3.764, -3.172, 8.772], [-0.67, -8.531, 8.772], [-6.858, -8.531, 8.772], [-3.959, -11.231, 8.772], [-0.865, -5.872, 8.772], [-7.053, -5.872, 8.772], [-1.558, -1.675, 8.772], [-7.746, -12.393, 8.772], [-4.652, -7.034, 8.772], [-6.188, -10.718, 8.02], [-3.094, -5.359, 8.02], [-9.282, -5.359, 8.02], [-9.282, -8.932, 7.8], [-6.188, -3.573, 7.8], [-3.094, -8.932, 7.8], [-2.543, -11.051, 6.868], [-8.731, -11.051, 6.868], [-5.637, -5.692, 6.868], [-2.11, -2.99, 6.869], [-8.298, -13.708, 6.869], [-5.204, -8.349, 6.869], [-4.628, -12.755, 6.868], [-1.534, -7.396, 6.868], [-7.722, -7.396, 6.868], [-0.607, -1.396, 6.369], [-6.795, -12.114, 6.369], [-3.701, -6.755, 6.369], [-7.093, -9.494, 6.369], [-3.999, -4.135, 6.369], [-0.905, -9.494, 6.369], [-1.581, -5.187, 6.368], [-7.769, -5.187, 6.368], [-4.675, -10.546, 6.368], [-9.282, -8.932, 5.5], [-6.188, -3.573, 5.5], [-3.093, -8.932, 5.5], [-7.395, -5.666, 16.707], [-10.256, -7.88, 17.463], [-9.298, -10.77, 17.344], [-7.773, -13.325, 17.335], [-12.16, -10.537, 16.134], [-11.016, -13.15, 17.396], [-10.092, -15.737, 16.365], [-13.988, -12.596, 17.037], [-13.138, -15.307, 17.605], [-13.103, -18.088, 17.274], [-16.592, -13.927, 17.249], [-15.478, -16.338, 16.137], [-14.463, -9.716, 17.771], [-8.982, -15.589, 19.128], [-11.065, -6.754, 20.053], [-10.342, -9.736, 20.18], [-9.582, -12.625, 19.952], [-13.149, -8.844, 20.195], [-12.539, -11.66, 19.626], [-11.704, -14.61, 20.232], [-15.472, -10.964, 20.266], [-14.644, -13.786, 19.942], [-13.936, -16.715, 20.064], [-8.25, -7.635, 20.142], [-7.444, -10.543, 19.824], [-16.066, -18.819, 20.18], [-7.73, -6.018, 22.852], [-9.872, -8.079, 22.852], [-9.158, -10.965, 22.852], [-8.444, -13.851, 22.852], [-12.014, -10.141, 22.852], [-11.3, -13.026, 22.852], [-10.586, -15.912, 22.852], [-14.156, -12.202, 22.852], [-13.442, -15.088, 22.852], [-12.728, -17.973, 22.852], [-16.298, -14.263, 22.852], [-15.584, -17.149, 22.852], [-14.87, -9.316, 22.852], [-8.92, -15.5, 25.637], [-11.062, -6.843, 25.637], [-10.348, -9.728, 25.637], [-9.634, -12.614, 25.637], [-13.204, -8.904, 25.637], [-12.49, -11.79, 25.637], [-11.776, -14.675, 25.637], [-15.346, -10.965, 25.637], [-14.632, -13.851, 25.637], [-13.918, -16.736, 25.637], [-8.206, -7.667, 25.637], [-7.492, -10.553, 25.637], [-16.06, -18.798, 25.637]]}, "work_of_adhesion_is_capped": "The calculated work to part is larger than the metal's own work of cohesion, so the work of adhesion is the latter. The work to part is the interface's, and a margin of under about 0.1 J/m² doesn't settle which would break first.", "run_times": ["search of a film's placings with PET-MAD (148 atoms): 206 s on 16 vCPUs (AMD EPYC).", "r²SCAN+rVV10 relaxation of a slab, 5 runs (52 to 148 atoms): 86 to 912 s each on 16 vCPUs (AMD EPYC, Intel Xeon)."]}